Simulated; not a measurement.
{"material": "TiAl on GaAs(001)", "family": "semiconductors under one contact", "design": {"semiconductor": "GaAs", "face": "(001)", "contact": "TiAl"}, "name": "TiAl on GaAs(001)", "semiconductor": "GaAs", "semiconductor_face": "(001)", "contact": "TiAl", "contact_structure": "L1₀", "contact_space_group": "P4/mmm", "spin": "none, so any magnetic order is left out", "terminating_element": null, "segregated_element": null, "method": "Periodic cells of alternating semiconductor and contact, each with two interfaces and its own orientation of the contact, which takes the strain. The learned potential PET-MAD chose each cell's endings and arrangement. Our DFT code then relaxed all but the semiconductor's middle in r²SCAN (PAW, 480 eV). A barrier joins r²SCAN's Fermi level to the bulk's HSE06 band edges through the electrostatic potential in that middle, with spin–orbit coupling in the valence edge. It and the interface energy are means of the cell's two interfaces. The interface energy is against the bulk semiconductor and the strained contact, whose strain energy is the learned potential's, at the chemical potentials given, which are in the middle of any range that is left free, and against the pure element for any added atoms. That with no reservoir has each cell at the potentials that favour it least, of those that the two crystals allow. A relaxation has settled once its forces are under 0.12 eV/Å and the next step promises under 0.03 eV, or once they are under 0.35 eV/Å and two steps have gained under 0.03 eV.", "check_against_measurements": {"summary": "The calculated electron barriers were compared with 84 published values, for cleanly laid metals and a few silicides on 16 semiconductors, and their difference between two semiconductors under one contact was 0.42 eV off (root mean square), or 0.38 eV without two partly finished cases. Diamond, SiC, GaN and ZnO were then set aside, as their barriers had been 0.6 to 1.2 eV off in separate checks of changing the contact, and on the other eleven it was 0.30 eV off, against 0.58 eV for predicting none, with barriers that were 0.16 eV too low on average, and nearly 0.4 eV on ZnS, ZnTe and CdTe. The difference between two contacts on one III–V crystal was worse than predicting none, and so was that between two nitrides or other such compounds on Si or Ge. On Ge, counting a later comparison, six of the seven contacts that were calculated under 0.35 eV measure 0.49 to 0.60. The ordered alloys, InAs, GaSb, AlSb, AlP, BP, BAs, BeTe, CdSe, the polar faces of CdS, compound contacts on any of these but Si and Ge, hole barriers, interface energies and the effect of changing the face are unchecked.", "properties": {"electron barrier": {"bar": "missed, with an error in a change of 0.42 eV, against a bar of 0.40 and 1.50 for predicting no change, once two partly finished cases are counted", "least_change_taken_as_resolved": "0.45 eV"}}, "failed": {"a barrier's change between two contacts on one III–V crystal": "an error in a change of 0.22 eV, against a bar of 0.40 and 0.17 for predicting no change", "a barrier's change between two nitrides or other such compounds on Si or Ge": "an error in a change of 0.36 eV, against a bar of 0.40 and 0.26 for predicting no change"}}, "notes": ["arsenic's chemical potential is against its layers as r²SCAN relaxed them, which lie much further apart than in grey arsenic", "every interface is clean and at 0 K; the search lets the outer 3 to 4 Å of each crystal mix, which for a reactive metal can take up most or all of the contact, as that may be only 11 Å thick", "the search is short and can miss the lowest arrangement, and the barriers have no image lowering or band bending", "the k-mesh is shifted to leave out the zone's centre, so states at a band's very edge aren't sampled; a negative barrier means that the Fermi level lies in the band, and its size is rough", "VASP supplied the band edges' small steps from the k-mesh to the true extrema, and the spin–orbit shift"], "caution": "Some of these results are doubtful; see the notes after them.", "electron_barrier_eV": 0.3, "hole_barrier_eV": 0.93, "hse06_band_gap_eV": 1.23, "interface_energy_J_per_m2": 0.58, "interface_energy_with_no_reservoir_J_per_m2": 1.18, "values_are": "means over the cells", "cells_without_a_result": 0, "barrier_standard_error_eV": 0.13, "barrier_standard_error_is": "from these cells' scatter", "chemical_potentials_against_the_elements_eV": {"Ga": -0.45, "As": -0.45, "Ti": -0.45, "Al": -0.45}, "cells": [{"contact_face": "(001)", "contact_strains_percent": [0.9, 0.9], "area_angstrom2": 64.3, "formula": "Al24As37Ga32Ti32", "electron_barrier_eV": 0.3, "hole_barrier_eV": 0.92, "interface_energy_J_per_m2": 0.41, "rough_electron_barriers_at_the_semiconductors_upper_and_lower_faces_from_the_field_in_its_middle_eV": [0.35, 0.25], "k_mesh": [4, 4, 1], "largest_force_eV_per_angstrom": 0.062, "relaxation_settled": true, "thickest_mixed_layer_angstrom": 2.1, "contact_atoms": 56, "contact_atoms_over_3.6_angstrom_from_the_semiconductors": 36, "structure_from_the_learned_potential": {"lattice_angstrom": [[8.019, 0.0, 0.0], [0.0, 8.019, 0.0], [-0.006, -3.998, 38.587]], "species": ["Al", "Al", "Al", "Al", "Al", "Al", "Al", "Al", "As", "Ti", "Ti", "Ti", "Ti", "Ti", "Ti", "Ti", "As", "As", "As", "As", "Ti", "Ga", "Ga", "Ga", "Ga", "As", "As", "As", "As", "Ga", "Ga", "Ga", "Ga", "As", "As", "As", "As", "Ga", "Ga", "Ga", "Ga", "As", "As", "As", "As", "Ga", "Ga", "Ga", "Ga", "As", "As", "As", "As", "Ga", "Ga", "Ga", "Ga", "As", "As", "As", "As", "Ga", "Ga", "Ga", "Ga", "As", "As", "As", "As", "Ga", "Ga", "Ga", "Ga", "As", "As", "As", "As", "Ga", "Ga", "Ga", "Ga", "As", "As", "As", "As", "Ti", "Ti", "Ti", "Ti", "Ti", "Ti", "Ti", "Ti", "Al", "Al", "Al", "Al", "Al", "Al", "Al", "Al", "Ti", "Ti", "Ti", "Ti", "Ti", "Ti", "Ti", "Ti", "Al", "Al", "Al", "Al", "Al", "Al", "Al", "Al", "Ti", "Ti", "Ti", "Ti", "Ti", "Ti", "Ti", "Ti"], "cartesian_positions_angstrom": [[0.046, 6.005, -15.424], [3.976, 6.003, -15.422], [6.021, 3.939, -15.418], [6.022, 0.034, -15.414], [8.008, 1.99, -15.34], [4.032, 1.989, -15.339], [2.01, 4.0, -15.328], [2.01, -0.015, -15.295], [6.02, 6.0, -13.512], [2.01, 1.991, -13.416], [2.012, 5.999, -13.374], [7.876, 4.146, -13.341], [4.167, 4.145, -13.338], [6.021, 1.976, -13.333], [7.886, 7.837, -13.312], [4.158, 7.834, -13.314], [0.027, 2.047, -11.65], [3.994, 2.04, -11.653], [0.115, 5.989, -11.38], [3.898, 5.986, -11.378], [2.013, 3.921, -11.355], [6.019, 1.974, -10.079], [6.018, 5.976, -10.003], [2.01, 1.881, -9.878], [2.005, 6.07, -9.768], [6.016, 8.012, -8.621], [6.014, 3.96, -8.618], [2.005, 3.978, -8.458], [2.005, 0.007, -8.418], [4.057, 3.998, -7.109], [7.97, 3.996, -7.111], [4.081, 0.009, -7.083], [7.948, 0.009, -7.081], [4.024, 6.007, -5.696], [4.024, 2.008, -5.68], [8.006, 6.006, -5.696], [8.006, 2.009, -5.679], [6.015, 2.005, -4.253], [6.015, 6.015, -4.253], [2.005, 2.005, -4.253], [2.005, 6.015, -4.253], [6.015, 4.01, -2.835], [6.015, 0.0, -2.835], [2.005, 4.01, -2.835], [2.005, 0.0, -2.835], [0.0, 0.0, -1.418], [0.0, 4.01, -1.418], [4.01, 0.0, -1.418], [4.01, 4.01, -1.418], [0.0, 2.005, 0.0], [0.0, 6.015, 0.0], [4.01, 2.005, 0.0], [4.01, 6.015, 0.0], [2.005, 6.015, 1.418], [2.005, 2.005, 1.418], [6.015, 6.015, 1.418], [6.015, 2.005, 1.418], [2.005, 0.0, 2.835], [2.005, 4.01, 2.835], [6.015, 0.0, 2.835], [6.015, 4.01, 2.835], [4.01, 4.01, 4.253], [4.01, 0.0, 4.253], [8.019, 4.01, 4.253], [8.019, 0.0, 4.253], [4.009, 6.014, 5.681], [4.009, 2.005, 5.681], [8.019, 6.014, 5.681], [8.019, 2.005, 5.681], [6.014, 2.009, 7.093], [2.004, 2.009, 7.092], [6.014, 6.018, 7.092], [2.004, 6.018, 7.093], [6.013, 8.022, 8.52], [2.003, 0.003, 8.52], [2.003, 4.012, 8.52], [6.013, 4.012, 8.52], [-0.002, 8.02, 9.901], [4.008, 8.02, 9.901], [4.008, 4.01, 9.901], [8.018, 4.01, 9.901], [4.011, 2.005, 11.418], [4.01, 6.015, 11.417], [-0.001, 2.005, 11.418], [0.0, 6.015, 11.417], [4.009, 4.01, 13.126], [-0.001, 4.01, 13.126], [-0.001, 8.02, 13.126], [4.009, 8.02, 13.126], [2.003, 2.005, 13.166], [6.013, 2.005, 13.169], [2.003, 6.014, 13.168], [6.013, 6.014, 13.166], [2.005, 4.008, 15.118], [6.014, 4.01, 15.12], [2.005, 8.02, 15.119], [6.014, 8.019, 15.12], [-0.0, 2.005, 15.144], [4.008, 2.005, 15.144], [-0.002, 6.015, 15.143], [4.01, 6.015, 15.143], [2.005, 6.012, 17.152], [0.004, 4.011, 17.16], [2.005, 2.003, 17.161], [0.003, 8.015, 17.161], [6.015, 6.012, 17.162], [4.007, 4.011, 17.16], [6.015, 2.003, 17.159], [4.007, 8.015, 17.161], [3.994, 6.013, 19.185], [2.005, 4.022, 19.187], [4.002, 2.004, 19.171], [2.005, 8.005, 19.186], [0.015, 6.013, 19.185], [6.014, 4.013, 19.17], [0.007, 2.004, 19.171], [6.014, 8.012, 19.17], [2.006, 6.011, 21.262], [-0.007, 3.996, 21.214], [2.006, 2.005, 21.175], [-0.012, 8.029, 21.212], [6.015, 6.007, 21.164], [4.019, 3.996, 21.215], [6.015, 2.003, 21.142], [4.024, 8.028, 21.212]]}, "structure_relaxed_in_r2scan": {"lattice_angstrom": [[8.019, 0.0, 0.0], [0.0, 8.019, 0.0], [-0.006, -4.015, 38.58]], "species": ["Al", "Al", "Al", "Al", "Al", "Al", "Al", "Al", "As", "Ti", "Ti", "Ti", "Ti", "Ti", "Ti", "Ti", "As", "As", "As", "As", "Ti", "Ga", "Ga", "Ga", "Ga", "As", "As", "As", "As", "Ga", "Ga", "Ga", "Ga", "As", "As", "As", "As", "Ga", "Ga", "Ga", "Ga", "As", "As", "As", "As", "Ga", "Ga", "Ga", "Ga", "As", "As", "As", "As", "Ga", "Ga", "Ga", "Ga", "As", "As", "As", "As", "Ga", "Ga", "Ga", "Ga", "As", "As", "As", "As", "Ga", "Ga", "Ga", "Ga", "As", "As", "As", "As", "Ga", "Ga", "Ga", "Ga", "As", "As", "As", "As", "Ti", "Ti", "Ti", "Ti", "Ti", "Ti", "Ti", "Ti", "Al", "Al", "Al", "Al", "Al", "Al", "Al", "Al", "Ti", "Ti", "Ti", "Ti", "Ti", "Ti", "Ti", "Ti", "Al", "Al", "Al", "Al", "Al", "Al", "Al", "Al", "Ti", "Ti", "Ti", "Ti", "Ti", "Ti", "Ti", "Ti"], "cartesian_positions_angstrom": [[0.027, 6.015, -15.444], [3.993, 6.015, -15.444], [6.019, 3.954, -15.447], [6.019, 0.052, -15.448], [7.991, 2.013, -15.352], [4.047, 2.013, -15.352], [2.01, 4.028, -15.345], [2.01, -0.002, -15.292], [6.02, 6.002, -13.483], [2.009, 2.034, -13.439], [2.01, 5.998, -13.401], [7.867, 4.177, -13.353], [4.172, 4.177, -13.352], [6.019, 1.981, -13.352], [7.86, 7.829, -13.317], [4.178, 7.829, -13.318], [0.007, 2.069, -11.644], [4.011, 2.068, -11.644], [0.141, 5.977, -11.37], [3.876, 5.977, -11.37], [2.01, 3.92, -11.35], [6.018, 1.948, -10.106], [6.018, 5.952, -10.05], [2.007, 1.868, -9.893], [2.008, 6.068, -9.738], [6.016, 7.985, -8.61], [6.016, 3.951, -8.612], [2.006, 3.977, -8.427], [2.006, 0.011, -8.39], [4.06, 3.992, -7.117], [7.97, 3.992, -7.118], [4.09, 0.004, -7.078], [7.941, 0.004, -7.077], [4.026, 6.002, -5.682], [4.026, 2.009, -5.667], [8.004, 6.001, -5.682], [8.004, 2.009, -5.667], [6.015, 2.005, -4.253], [6.015, 6.015, -4.253], [2.005, 2.005, -4.253], [2.005, 6.015, -4.253], [6.015, 4.01, -2.835], [6.015, 0.0, -2.835], [2.005, 4.01, -2.835], [2.005, 0.0, -2.835], [0.0, 0.0, -1.418], [0.0, 4.01, -1.418], [4.01, 0.0, -1.418], [4.01, 4.01, -1.418], [0.0, 2.005, 0.0], [0.0, 6.015, 0.0], [4.01, 2.005, 0.0], [4.01, 6.015, 0.0], [2.005, 6.015, 1.418], [2.005, 2.005, 1.418], [6.015, 6.015, 1.418], [6.015, 2.005, 1.418], [2.005, 0.0, 2.835], [2.005, 4.01, 2.835], [6.015, 0.0, 2.835], [6.015, 4.01, 2.835], [4.01, 4.01, 4.253], [4.01, 0.0, 4.253], [8.019, 4.01, 4.253], [8.019, 0.0, 4.253], [4.008, 6.015, 5.673], [4.008, 2.005, 5.673], [8.018, 6.015, 5.673], [8.018, 2.005, 5.673], [6.013, 2.006, 7.098], [2.003, 2.006, 7.098], [6.013, 6.016, 7.098], [2.003, 6.016, 7.098], [6.012, 8.021, 8.515], [2.002, 0.001, 8.514], [2.002, 4.011, 8.515], [6.012, 4.011, 8.514], [-0.003, 8.02, 9.931], [4.006, 8.02, 9.931], [4.007, 4.011, 9.931], [8.016, 4.011, 9.931], [4.004, 2.006, 11.398], [4.006, 6.015, 11.397], [0.004, 2.006, 11.398], [0.002, 6.015, 11.397], [4.01, 4.01, 13.162], [-0.003, 4.01, 13.162], [-0.004, 8.02, 13.158], [4.01, 8.02, 13.158], [2.003, 2.004, 13.194], [6.013, 2.006, 13.181], [2.003, 6.015, 13.19], [6.013, 6.017, 13.188], [2.003, 4.01, 15.124], [6.013, 4.009, 15.13], [2.003, 8.02, 15.126], [6.013, 8.024, 15.132], [-0.008, 2.004, 15.147], [4.015, 2.004, 15.147], [-0.006, 6.016, 15.144], [4.012, 6.016, 15.144], [2.003, 6.013, 17.131], [0.006, 4.014, 17.142], [2.003, 2.004, 17.131], [0.006, 8.015, 17.148], [6.013, 6.013, 17.156], [4.0, 4.014, 17.142], [6.013, 2.006, 17.17], [4.0, 8.015, 17.149], [3.979, 6.012, 19.166], [2.003, 4.026, 19.17], [3.987, 2.007, 19.155], [2.003, 8.002, 19.171], [0.027, 6.012, 19.166], [6.013, 4.016, 19.152], [0.02, 2.007, 19.155], [6.013, 8.012, 19.153], [2.003, 6.017, 21.264], [-0.003, 3.994, 21.212], [2.003, 2.004, 21.175], [-0.018, 8.034, 21.188], [6.013, 6.001, 21.12], [4.009, 3.994, 21.212], [6.013, 2.012, 21.077], [4.025, 8.034, 21.187]]}}, {"contact_face": "(100)", "contact_strains_percent": [0.9, -1.4], "area_angstrom2": 64.3, "formula": "Al28As36Ga32Ti30", "electron_barrier_eV": -0.06, "hole_barrier_eV": 1.28, "interface_energy_J_per_m2": 0.53, "rough_electron_barriers_at_the_semiconductors_upper_and_lower_faces_from_the_field_in_its_middle_eV": [-0.16, 0.04], "k_mesh": [4, 4, 1], "largest_force_eV_per_angstrom": 0.074, "relaxation_settled": true, "thickest_mixed_layer_angstrom": 0.2, "contact_atoms": 58, "contact_atoms_over_3.6_angstrom_from_the_semiconductors": 40, "structure_from_the_learned_potential": {"lattice_angstrom": [[8.019, 0.0, 0.0], [0.0, 8.019, 0.0], [0.012, -4.007, 38.583]], "species": ["Al", "Al", "Al", "Al", "Ti", "Ti", "Ti", "Ti", "Al", "Al", "Al", "Al", "Ti", "Ti", "Ti", "Ti", "As", "As", "As", "As", "Ti", "Ti", "Ga", "Ga", "Ga", "Ga", "As", "As", "As", "As", "Ga", "Ga", "Ga", "Ga", "As", "As", "As", "As", "Ga", "Ga", "Ga", "Ga", "As", "As", "As", "As", "Ga", "Ga", "Ga", "Ga", "As", "As", "As", "As", "Ga", "Ga", "Ga", "Ga", "As", "As", "As", "As", "Ga", "Ga", "Ga", "Ga", "As", "As", "As", "As", "Ga", "Ga", "Ga", "Ga", "As", "As", "As", "As", "Ga", "Ga", "Ga", "Ga", "As", "As", "As", "As", "Ti", "Ti", "Ti", "Ti", "Al", "Al", "Al", "Al", "Ti", "Ti", "Ti", "Ti", "Al", "Al", "Al", "Al", "Al", "Al", "Al", "Al", "Ti", "Ti", "Ti", "Ti", "Al", "Al", "Al", "Al", "Ti", "Ti", "Ti", "Ti", "Al", "Al", "Al", "Al", "Ti", "Ti", "Ti", "Ti"], "cartesian_positions_angstrom": [[0.002, 2.005, -15.493], [4.012, 2.005, -15.493], [4.011, 5.997, -15.493], [0.002, 5.997, -15.493], [2.008, 8.012, -15.487], [6.017, 8.012, -15.487], [6.019, 4.002, -15.434], [2.009, 4.002, -15.434], [2.007, 2.001, -13.599], [6.017, 2.001, -13.599], [2.007, 6.005, -13.6], [6.017, 6.005, -13.6], [4.013, 8.012, -13.463], [8.022, 8.012, -13.463], [0.006, 4.003, -13.402], [4.015, 4.003, -13.402], [4.008, 1.98, -11.619], [-0.001, 1.98, -11.619], [4.009, 6.026, -11.619], [8.019, 6.026, -11.619], [6.018, 8.015, -11.497], [2.01, 8.015, -11.497], [2.004, 5.935, -9.951], [2.005, 2.069, -9.945], [6.015, 2.069, -9.945], [6.015, 5.935, -9.95], [2.006, 8.009, -8.543], [6.016, 8.009, -8.543], [2.004, 4.003, -8.526], [6.014, 4.003, -8.526], [4.011, -0.003, -7.115], [0.001, -0.002, -7.115], [4.008, 4.008, -7.077], [8.018, 4.008, -7.076], [4.01, 6.018, -5.694], [4.01, 1.996, -5.694], [8.02, 6.018, -5.694], [8.02, 1.996, -5.694], [6.015, 2.005, -4.253], [6.015, 6.015, -4.253], [2.005, 2.005, -4.253], [2.005, 6.015, -4.253], [6.015, 4.01, -2.835], [6.015, 0.0, -2.835], [2.005, 4.01, -2.835], [2.005, 0.0, -2.835], [0.0, 0.0, -1.418], [0.0, 4.01, -1.418], [4.01, 0.0, -1.418], [4.01, 4.01, -1.418], [0.0, 2.005, 0.0], [0.0, 6.015, 0.0], [4.01, 2.005, 0.0], [4.01, 6.015, 0.0], [2.005, 6.015, 1.418], [2.005, 2.005, 1.418], [6.015, 6.015, 1.418], [6.015, 2.005, 1.418], [2.005, 0.0, 2.835], [2.005, 4.01, 2.835], [6.015, 0.0, 2.835], [6.015, 4.01, 2.835], [4.01, 4.01, 4.253], [4.01, 0.0, 4.253], [8.019, 4.01, 4.253], [8.019, 0.0, 4.253], [4.009, 6.014, 5.694], [4.009, 2.004, 5.694], [8.019, 6.014, 5.694], [8.019, 2.005, 5.694], [2.004, 6.018, 7.087], [2.004, 2.008, 7.088], [6.014, 6.018, 7.087], [6.014, 2.008, 7.088], [2.003, 4.012, 8.533], [6.013, 8.021, 8.533], [2.003, 8.021, 8.533], [6.013, 4.012, 8.533], [-0.002, 8.022, 9.911], [-0.002, 4.012, 9.911], [4.008, 8.022, 9.911], [4.008, 4.012, 9.911], [0.019, 2.005, 11.424], [0.019, 6.015, 11.424], [4.028, 6.015, 11.424], [4.028, 2.005, 11.424], [0.009, 8.012, 13.148], [0.008, 4.002, 13.148], [4.019, 4.002, 13.148], [4.018, 8.012, 13.148], [6.025, 6.008, 13.19], [2.016, 6.007, 13.19], [6.025, 1.998, 13.19], [2.016, 1.998, 13.19], [6.025, 4.003, 15.105], [2.015, 8.012, 15.104], [6.025, 8.012, 15.104], [2.015, 4.003, 15.105], [0.01, 6.006, 15.161], [4.02, 6.006, 15.161], [0.01, 1.998, 15.161], [4.02, 1.998, 15.161], [6.026, 6.007, 17.124], [6.026, 1.997, 17.124], [2.016, 6.007, 17.124], [2.016, 1.997, 17.124], [4.022, 8.013, 17.136], [4.022, 4.003, 17.14], [0.012, 8.013, 17.136], [0.012, 4.003, 17.14], [4.023, 6.01, 19.119], [4.023, 1.995, 19.119], [0.013, 6.01, 19.119], [0.013, 1.995, 19.119], [2.019, 8.013, 19.122], [2.019, 4.004, 19.126], [6.029, 8.013, 19.122], [6.029, 4.004, 19.126], [2.018, 6.014, 21.12], [2.019, 1.992, 21.12], [6.028, 6.014, 21.12], [6.028, 1.992, 21.12], [0.015, 8.014, 21.11], [0.015, 4.004, 21.101], [4.025, 8.014, 21.11], [4.025, 4.004, 21.101]]}, "structure_relaxed_in_r2scan": {"lattice_angstrom": [[8.019, 0.0, 0.0], [0.0, 8.019, 0.0], [0.012, -4.01, 38.559]], "species": ["Al", "Al", "Al", "Al", "Ti", "Ti", "Ti", "Ti", "Al", "Al", "Al", "Al", "Ti", "Ti", "Ti", "Ti", "As", "As", "As", "As", "Ti", "Ti", "Ga", "Ga", "Ga", "Ga", "As", "As", "As", "As", "Ga", "Ga", "Ga", "Ga", "As", "As", "As", "As", "Ga", "Ga", "Ga", "Ga", "As", "As", "As", "As", "Ga", "Ga", "Ga", "Ga", "As", "As", "As", "As", "Ga", "Ga", "Ga", "Ga", "As", "As", "As", "As", "Ga", "Ga", "Ga", "Ga", "As", "As", "As", "As", "Ga", "Ga", "Ga", "Ga", "As", "As", "As", "As", "Ga", "Ga", "Ga", "Ga", "As", "As", "As", "As", "Ti", "Ti", "Ti", "Ti", "Al", "Al", "Al", "Al", "Ti", "Ti", "Ti", "Ti", "Al", "Al", "Al", "Al", "Al", "Al", "Al", "Al", "Ti", "Ti", "Ti", "Ti", "Al", "Al", "Al", "Al", "Ti", "Ti", "Ti", "Ti", "Al", "Al", "Al", "Al", "Ti", "Ti", "Ti", "Ti"], "cartesian_positions_angstrom": [[0.002, 2.003, -15.487], [4.012, 2.003, -15.487], [4.012, 6.006, -15.488], [0.002, 6.006, -15.488], [2.007, 8.014, -15.479], [6.017, 8.014, -15.479], [6.017, 4.005, -15.453], [2.007, 4.005, -15.453], [2.007, 2.008, -13.596], [6.017, 2.008, -13.596], [2.007, 6.002, -13.596], [6.017, 6.002, -13.596], [4.012, 8.015, -13.445], [8.022, 8.015, -13.445], [0.002, 4.005, -13.404], [4.012, 4.005, -13.404], [4.012, 1.996, -11.637], [0.002, 1.996, -11.637], [4.012, 6.014, -11.638], [8.021, 6.014, -11.638], [6.016, 8.015, -11.483], [2.006, 8.015, -11.483], [2.006, 5.921, -9.955], [2.006, 2.09, -9.954], [6.016, 2.09, -9.954], [6.016, 5.921, -9.955], [2.006, 8.016, -8.547], [6.016, 8.016, -8.547], [2.005, 4.007, -8.497], [6.015, 4.007, -8.497], [4.011, -0.002, -7.146], [0.001, -0.002, -7.146], [4.01, 4.008, -7.062], [8.02, 4.008, -7.062], [4.01, 6.032, -5.676], [4.01, 1.985, -5.676], [8.02, 6.032, -5.676], [8.02, 1.985, -5.676], [6.015, 2.005, -4.253], [6.015, 6.015, -4.253], [2.005, 2.005, -4.253], [2.005, 6.015, -4.253], [6.015, 4.01, -2.835], [6.015, 0.0, -2.835], [2.005, 4.01, -2.835], [2.005, 0.0, -2.835], [0.0, 0.0, -1.418], [0.0, 4.01, -1.418], [4.01, 0.0, -1.418], [4.01, 4.01, -1.418], [0.0, 2.005, 0.0], [0.0, 6.015, 0.0], [4.01, 2.005, 0.0], [4.01, 6.015, 0.0], [2.005, 6.015, 1.418], [2.005, 2.005, 1.418], [6.015, 6.015, 1.418], [6.015, 2.005, 1.418], [2.005, 0.0, 2.835], [2.005, 4.01, 2.835], [6.015, 0.0, 2.835], [6.015, 4.01, 2.835], [4.01, 4.01, 4.253], [4.01, 0.0, 4.253], [8.019, 4.01, 4.253], [8.019, 0.0, 4.253], [4.011, 6.015, 5.677], [4.011, 2.004, 5.677], [8.02, 6.015, 5.677], [8.02, 2.004, 5.677], [2.006, 6.015, 7.102], [2.006, 2.004, 7.102], [6.016, 6.015, 7.102], [6.016, 2.004, 7.102], [2.005, 4.009, 8.52], [6.015, 8.019, 8.524], [2.005, 8.019, 8.524], [6.014, 4.009, 8.52], [-0.0, 8.018, 9.94], [-0.001, 4.008, 9.935], [4.009, 8.018, 9.94], [4.009, 4.008, 9.935], [0.019, 2.005, 11.386], [0.02, 6.01, 11.386], [4.029, 6.01, 11.386], [4.029, 2.005, 11.386], [0.012, 8.015, 13.186], [0.011, 4.005, 13.184], [4.021, 4.005, 13.184], [4.021, 8.015, 13.186], [6.028, 6.009, 13.192], [2.019, 6.009, 13.192], [6.028, 2.001, 13.192], [2.019, 2.001, 13.192], [6.028, 4.005, 15.115], [2.018, 8.014, 15.114], [6.028, 8.014, 15.114], [2.018, 4.005, 15.115], [0.013, 6.009, 15.155], [4.023, 6.009, 15.155], [0.013, 2.0, 15.155], [4.023, 2.0, 15.155], [6.028, 6.01, 17.126], [6.028, 1.999, 17.126], [2.018, 6.01, 17.126], [2.018, 1.999, 17.126], [4.023, 8.014, 17.118], [4.023, 4.004, 17.123], [0.014, 8.014, 17.118], [0.014, 4.004, 17.123], [4.023, 6.012, 19.113], [4.023, 1.996, 19.113], [0.014, 6.012, 19.113], [0.014, 1.996, 19.113], [2.019, 8.014, 19.108], [2.019, 4.004, 19.1], [6.029, 8.014, 19.108], [6.028, 4.004, 19.1], [2.019, 6.008, 21.096], [2.019, 2.001, 21.096], [6.029, 6.008, 21.096], [6.029, 2.001, 21.096], [0.014, 8.014, 21.1], [0.014, 4.004, 21.087], [4.024, 8.014, 21.1], [4.024, 4.004, 21.087]]}}, {"contact_face": "(001)", "contact_strains_percent": [0.9, 0.9], "area_angstrom2": 80.4, "formula": "Al30As41Ga39Ti42", "electron_barrier_eV": 0.54, "hole_barrier_eV": 0.68, "interface_energy_J_per_m2": 0.71, "rough_electron_barriers_at_the_semiconductors_upper_and_lower_faces_from_the_field_in_its_middle_eV": [0.63, 0.46], "depth_of_the_deepest_atom_whose_bonding_differs_from_the_bulks_angstrom": 5.6, "k_mesh": [4, 4, 1], "largest_force_eV_per_angstrom": 0.086, "relaxation_settled": true, "thickest_mixed_layer_angstrom": 1.8, "contact_atoms": 72, "contact_atoms_over_3.6_angstrom_from_the_semiconductors": 50, "structure_from_the_learned_potential": {"lattice_angstrom": [[4.01, 8.019, 0.0], [-8.019, 4.01, 0.0], [-2.784, 2.076, 36.558]], "species": ["Al", "Al", "Al", "Al", "Al", "Al", "Al", "Al", "Al", "Al", "Ti", "Ti", "Ti", "Ti", "Ti", "Ti", "Ti", "Ti", "Ti", "Ti", "As", "As", "As", "As", "As", "As", "Ga", "Ga", "Ga", "Ti", "Ga", "Ga", "As", "As", "As", "As", "As", "Ga", "Ga", "Ga", "Ga", "Ga", "As", "As", "As", "As", "As", "Ga", "Ga", "Ga", "Ga", "Ga", "As", "As", "As", "As", "As", "Ga", "Ga", "Ga", "Ga", "Ga", "As", "As", "As", "As", "As", "Ga", "Ga", "Ga", "Ga", "Ga", "As", "As", "As", "As", "As", "Ga", "Ga", "Ga", "Ga", "Ga", "As", "As", "As", "As", "As", "Ga", "Ga", "Ga", "Ga", "Ga", "Ti", "Ga", "Ga", "Ga", "Ga", "As", "As", "As", "As", "As", "Ti", "Ti", "Ti", "Ti", "Ti", "Ti", "Ti", "Ti", "Ti", "Ti", "Al", "Al", "Al", "Al", "Al", "Al", "Al", "Al", "Al", "Al", "Ti", "Ti", "Ti", "Ti", "Ti", "Ti", "Ti", "Ti", "Ti", "Ti", "Al", "Al", "Al", "Al", "Al", "Al", "Al", "Al", "Al", "Al", "Ti", "Ti", "Ti", "Ti", "Ti", "Ti", "Ti", "Ti", "Ti", "Ti"], "cartesian_positions_angstrom": [[3.65, 7.538, -15.247], [0.772, 7.913, -15.234], [-2.788, 2.728, -15.225], [-5.589, 3.115, -15.208], [-2.033, 8.297, -15.189], [0.063, 2.35, -15.187], [-4.795, 8.696, -15.187], [0.417, 5.096, -15.184], [-5.173, 5.936, -15.178], [-2.378, 5.501, -15.168], [-1.637, 1.116, -13.328], [2.029, 6.368, -13.286], [-0.465, 9.459, -13.199], [-3.173, 9.99, -13.198], [-6.755, 4.733, -13.2], [-3.952, 4.236, -13.175], [-0.824, 6.756, -13.141], [-1.146, 3.898, -13.088], [-3.589, 7.045, -13.067], [1.699, 3.532, -12.989], [-2.993, 2.495, -11.48], [3.526, 7.653, -11.458], [0.011, 2.233, -11.438], [-4.563, 8.863, -11.437], [0.413, 5.419, -11.4], [-5.019, 5.676, -11.219], [-1.848, 8.252, -11.166], [-5.682, 3.126, -11.144], [-2.381, 5.5, -11.061], [1.053, 7.917, -10.922], [2.041, 5.574, -9.521], [-1.548, 2.207, -9.48], [-5.944, 3.133, -8.629], [-2.031, 8.622, -8.567], [-1.952, 4.411, -8.592], [-6.058, 7.532, -8.396], [1.963, 7.972, -8.428], [-3.974, 3.968, -7.224], [-7.926, 3.915, -7.135], [-4.079, 8.014, -7.09], [0.058, 4.112, -7.051], [-0.084, 8.119, -7.05], [-3.987, 2.072, -5.655], [-3.999, 5.97, -5.725], [-4.008, 9.995, -5.654], [-0.016, 1.991, -5.732], [-0.014, 6.09, -5.657], [2.005, 6.015, -4.253], [-2.005, 2.005, -4.253], [-2.005, 6.015, -4.253], [-2.005, 10.024, -4.253], [-6.015, 6.015, -4.253], [2.005, 8.019, -2.835], [-2.005, 4.01, -2.835], [-2.005, 8.019, -2.835], [-6.015, 4.01, -2.835], [2.005, 4.01, -2.835], [-4.01, 8.019, -1.418], [4.01, 8.019, -1.418], [0.0, 4.01, -1.418], [0.0, 8.019, -1.418], [-4.01, 4.01, -1.418], [-4.01, 10.024, 0.0], [0.0, 2.005, 0.0], [0.0, 6.015, 0.0], [-4.01, 2.005, 0.0], [-4.01, 6.015, 0.0], [-2.005, 6.015, 1.418], [-2.005, 10.024, 1.418], [-6.015, 6.015, 1.418], [2.005, 6.015, 1.418], [-2.005, 2.005, 1.418], [-2.005, 8.019, 2.835], [-6.015, 4.01, 2.835], [2.005, 4.01, 2.835], [2.005, 8.019, 2.835], [-2.005, 4.01, 2.835], [0.0, 4.01, 4.253], [0.0, 8.019, 4.253], [-4.01, 4.01, 4.253], [-4.01, 8.019, 4.253], [0.0, 0.0, 4.253], [-0.074, 6.035, 5.705], [-4.021, 1.97, 5.666], [-4.045, 6.02, 5.64], [-4.146, 10.041, 5.719], [-0.01, 1.98, 5.852], [-2.104, 6.769, 6.845], [-2.046, 9.418, 6.886], [-2.141, 1.361, 7.137], [-5.905, 6.236, 7.184], [1.677, 6.762, 7.259], [-3.817, 11.782, 7.744], [-5.579, 4.728, 9.236], [-2.475, 7.219, 9.283], [-5.349, 7.52, 9.288], [-1.973, 10.038, 9.284], [-2.675, 4.491, 9.369], [-3.199, 1.759, 9.442], [-4.726, 10.175, 9.483], [0.299, 6.577, 9.483], [-0.186, 1.459, 9.563], [2.045, 8.009, 11.136], [-7.186, 3.579, 11.216], [-0.745, 8.396, 11.187], [-3.988, 5.963, 11.242], [-3.538, 8.719, 11.263], [-1.574, 2.826, 11.272], [-1.192, 5.571, 11.272], [1.635, 5.183, 11.293], [-4.388, 3.212, 11.276], [-6.747, 6.431, 11.366], [-4.767, 10.418, 13.264], [-1.964, 9.99, 13.258], [-3.17, 1.568, 13.265], [-0.383, 1.163, 13.271], [0.452, 6.818, 13.267], [0.027, 4.002, 13.275], [-2.347, 7.194, 13.274], [-5.585, 4.768, 13.285], [-5.148, 7.601, 13.29], [-2.781, 4.389, 13.298], [-3.559, 8.797, 15.29], [-3.969, 5.988, 15.304], [-4.38, 3.177, 15.297], [-0.755, 8.4, 15.306], [1.649, 5.198, 15.283], [-6.778, 6.389, 15.276], [-7.186, 3.579, 15.302], [-1.161, 5.595, 15.296], [-1.568, 2.778, 15.296], [2.043, 7.999, 15.317], [-1.966, 10.0, 17.324], [-2.365, 7.198, 17.313], [-2.766, 4.383, 17.314], [-3.17, 1.585, 17.328], [-4.774, 10.397, 17.317], [-5.175, 7.592, 17.307], [-5.576, 4.786, 17.317], [0.442, 6.794, 17.316], [0.047, 3.982, 17.306], [-0.358, 1.183, 17.319], [-3.588, 8.787, 19.335], [-3.953, 5.995, 19.328], [-4.371, 3.194, 19.35], [-0.773, 8.387, 19.348], [1.638, 5.179, 19.333], [-6.762, 6.391, 19.342], [-7.19, 3.58, 19.335], [-1.154, 5.59, 19.313], [-1.548, 2.796, 19.339], [2.042, 7.988, 19.338]]}, "structure_relaxed_in_r2scan": {"lattice_angstrom": [[4.01, 8.019, 0.0], [-8.019, 4.01, 0.0], [-2.782, 2.07, 36.526]], "species": ["Al", "Al", "Al", "Al", "Al", "Al", "Al", "Al", "Al", "Al", "Ti", "Ti", "Ti", "Ti", "Ti", "Ti", "Ti", "Ti", "Ti", "Ti", "As", "As", "As", "As", "As", "As", "Ga", "Ga", "Ga", "Ti", "Ga", "Ga", "As", "As", "As", "As", "As", "Ga", "Ga", "Ga", "Ga", "Ga", "As", "As", "As", "As", "As", "Ga", "Ga", "Ga", "Ga", "Ga", "As", "As", "As", "As", "As", "Ga", "Ga", "Ga", "Ga", "Ga", "As", "As", "As", "As", "As", "Ga", "Ga", "Ga", "Ga", "Ga", "As", "As", "As", "As", "As", "Ga", "Ga", "Ga", "Ga", "Ga", "As", "As", "As", "As", "As", "Ga", "Ga", "Ga", "Ga", "Ga", "Ti", "Ga", "Ga", "Ga", "Ga", "As", "As", "As", "As", "As", "Ti", "Ti", "Ti", "Ti", "Ti", "Ti", "Ti", "Ti", "Ti", "Ti", "Al", "Al", "Al", "Al", "Al", "Al", "Al", "Al", "Al", "Al", "Ti", "Ti", "Ti", "Ti", "Ti", "Ti", "Ti", "Ti", "Ti", "Ti", "Al", "Al", "Al", "Al", "Al", "Al", "Al", "Al", "Al", "Al", "Ti", "Ti", "Ti", "Ti", "Ti", "Ti", "Ti", "Ti", "Ti", "Ti"], "cartesian_positions_angstrom": [[3.648, 7.532, -15.234], [0.772, 7.919, -15.22], [-2.791, 2.732, -15.212], [-5.583, 3.115, -15.197], [-2.037, 8.296, -15.197], [0.051, 2.337, -15.18], [-4.801, 8.687, -15.185], [0.417, 5.083, -15.191], [-5.176, 5.92, -15.173], [-2.388, 5.49, -15.164], [-1.635, 1.096, -13.324], [2.014, 6.357, -13.296], [-0.487, 9.454, -13.187], [-3.185, 9.978, -13.213], [-6.774, 4.725, -13.204], [-3.933, 4.226, -13.122], [-0.82, 6.759, -13.163], [-1.123, 3.908, -13.084], [-3.586, 7.044, -13.092], [1.693, 3.549, -13.002], [-2.977, 2.449, -11.476], [3.539, 7.595, -11.465], [0.042, 2.24, -11.426], [-4.532, 8.778, -11.429], [0.406, 5.434, -11.4], [-5.029, 5.662, -11.175], [-1.881, 8.267, -11.139], [-5.635, 3.094, -11.172], [-2.358, 5.513, -11.089], [1.077, 7.894, -10.928], [2.06, 5.595, -9.549], [-1.555, 2.202, -9.478], [-5.954, 3.146, -8.63], [-2.025, 8.637, -8.55], [-1.95, 4.412, -8.589], [-6.054, 7.572, -8.373], [1.964, 8.006, -8.406], [-3.974, 3.969, -7.226], [-7.926, 3.913, -7.135], [-4.066, 8.027, -7.079], [0.047, 4.103, -7.035], [-0.075, 8.126, -7.042], [-3.99, 2.077, -5.639], [-3.998, 5.974, -5.715], [-4.009, 10.0, -5.638], [-0.013, 1.983, -5.716], [-0.016, 6.09, -5.645], [2.005, 6.015, -4.253], [-2.005, 2.005, -4.253], [-2.005, 6.015, -4.253], [-2.005, 10.024, -4.253], [-6.015, 6.015, -4.253], [2.005, 8.019, -2.835], [-2.005, 4.01, -2.835], [-2.005, 8.019, -2.835], [-6.015, 4.01, -2.835], [2.005, 4.01, -2.835], [-4.01, 8.019, -1.418], [4.01, 8.019, -1.418], [0.0, 4.01, -1.418], [0.0, 8.019, -1.418], [-4.01, 4.01, -1.418], [-4.01, 10.024, 0.0], [0.0, 2.005, 0.0], [0.0, 6.015, 0.0], [-4.01, 2.005, 0.0], [-4.01, 6.015, 0.0], [-2.005, 6.015, 1.418], [-2.005, 10.024, 1.418], [-6.015, 6.015, 1.418], [2.005, 6.015, 1.418], [-2.005, 2.005, 1.418], [-2.005, 8.019, 2.835], [-6.015, 4.01, 2.835], [2.005, 4.01, 2.835], [2.005, 8.019, 2.835], [-2.005, 4.01, 2.835], [0.0, 4.01, 4.253], [0.0, 8.019, 4.253], [-4.01, 4.01, 4.253], [-4.01, 8.019, 4.253], [0.0, 0.0, 4.253], [-0.087, 6.039, 5.7], [-3.978, 2.004, 5.64], [-4.036, 6.021, 5.634], [-4.16, 10.068, 5.699], [0.001, 1.988, 5.821], [-2.107, 6.872, 6.874], [-2.036, 9.438, 6.826], [-2.1, 1.357, 7.121], [-5.907, 6.178, 7.192], [1.668, 6.784, 7.24], [-3.763, 11.712, 7.803], [-5.562, 4.68, 9.257], [-2.464, 7.122, 9.304], [-5.329, 7.462, 9.286], [-1.976, 9.98, 9.263], [-2.706, 4.432, 9.39], [-3.238, 1.716, 9.432], [-4.773, 10.136, 9.493], [0.26, 6.571, 9.455], [-0.186, 1.447, 9.562], [2.038, 8.006, 11.169], [-7.203, 3.533, 11.17], [-0.753, 8.376, 11.232], [-3.993, 5.909, 11.271], [-3.532, 8.676, 11.267], [-1.579, 2.792, 11.286], [-1.182, 5.555, 11.31], [1.642, 5.176, 11.293], [-4.397, 3.16, 11.298], [-6.734, 6.383, 11.382], [-4.763, 10.395, 13.266], [-1.983, 9.972, 13.263], [-3.167, 1.552, 13.277], [-0.382, 1.134, 13.28], [0.455, 6.794, 13.274], [0.033, 3.979, 13.27], [-2.351, 7.17, 13.287], [-5.594, 4.729, 13.292], [-5.151, 7.58, 13.294], [-2.778, 4.358, 13.307], [-3.562, 8.778, 15.28], [-3.97, 5.97, 15.285], [-4.385, 3.16, 15.283], [-0.754, 8.385, 15.285], [1.648, 5.178, 15.266], [-6.782, 6.366, 15.255], [-7.189, 3.553, 15.3], [-1.158, 5.58, 15.28], [-1.566, 2.763, 15.276], [2.042, 7.98, 15.296], [-1.964, 9.983, 17.317], [-2.365, 7.184, 17.304], [-2.768, 4.364, 17.302], [-3.171, 1.57, 17.318], [-4.776, 10.378, 17.307], [-5.178, 7.578, 17.295], [-5.577, 4.772, 17.307], [0.444, 6.78, 17.305], [0.045, 3.965, 17.298], [-0.364, 1.171, 17.307], [-3.586, 8.776, 19.326], [-3.951, 5.983, 19.316], [-4.377, 3.183, 19.34], [-0.772, 8.377, 19.345], [1.638, 5.165, 19.314], [-6.761, 6.375, 19.32], [-7.191, 3.571, 19.319], [-1.156, 5.572, 19.289], [-1.551, 2.779, 19.334], [2.038, 7.976, 19.331]]}}, {"contact_face": "(110)", "contact_strains_percent": [4.6, 0.9], "area_angstrom2": 48.2, "formula": "Al16As27Ga25Ti23", "electron_barrier_eV": 0.39, "hole_barrier_eV": 0.83, "interface_energy_J_per_m2": 0.67, "rough_electron_barriers_at_the_semiconductors_upper_and_lower_faces_from_the_field_in_its_middle_eV": [0.57, 0.22], "k_mesh": [6, 4, 1], "largest_force_eV_per_angstrom": 0.09, "relaxation_settled": true, "thickest_mixed_layer_angstrom": 0.8, "contact_atoms": 39, "contact_atoms_over_3.6_angstrom_from_the_semiconductors": 22, "structure_from_the_learned_potential": {"lattice_angstrom": [[4.01, 4.01, 0.0], [-8.019, 4.01, 0.0], [-3.05, -0.917, 37.407]], "species": ["Ti", "Ti", "Ti", "Ti", "Al", "Al", "Al", "Al", "Ti", "Ti", "Ti", "Ti", "Ga", "As", "As", "Ti", "As", "Ga", "Ga", "Ga", "As", "As", "As", "Ga", "Ga", "Ga", "As", "As", "As", "Ga", "Ga", "Ga", "As", "As", "As", "Ga", "Ga", "Ga", "As", "As", "As", "Ga", "Ga", "Ga", "As", "As", "As", "Ga", "Ga", "Ga", "As", "As", "As", "Ga", "Ga", "Ga", "As", "As", "As", "Ga", "Ga", "Ga", "As", "Ti", "Ti", "As", "As", "Ti", "Ti", "Ti", "Ti", "Al", "Al", "Al", "Al", "Ti", "Ti", "Ti", "Ti", "Al", "Al", "Al", "Al", "Ti", "Ti", "Ti", "Ti", "Al", "Al", "Al", "Al"], "cartesian_positions_angstrom": [[-0.754, 0.816, -15.996], [1.241, 2.828, -15.987], [-1.778, 5.86, -15.976], [-3.792, 3.846, -15.976], [0.738, 5.343, -14.697], [-1.271, 3.342, -14.691], [-4.292, 6.344, -14.679], [-6.297, 4.337, -14.502], [-0.749, 0.792, -13.205], [1.169, 2.846, -13.189], [-3.837, 3.844, -13.19], [-1.785, 5.89, -13.068], [-1.355, 3.485, -12.145], [0.774, 5.445, -12.045], [-4.389, 6.263, -12.008], [-6.256, 4.195, -11.577], [0.004, 1.885, -10.912], [-1.806, 5.773, -10.404], [-2.19, 1.945, -9.762], [-5.786, 6.114, -9.762], [-5.968, 3.862, -8.672], [-2.054, 4.086, -8.58], [2.013, 4.008, -8.359], [-4.036, 4.03, -7.136], [-7.918, 4.007, -7.099], [-0.076, 3.987, -7.059], [-4.008, 6.011, -5.689], [0.003, 1.985, -5.674], [-4.013, 2.02, -5.701], [-2.005, 2.005, -4.253], [-2.005, 6.015, -4.253], [-6.015, 6.015, -4.253], [-2.005, 4.01, -2.835], [-6.015, 4.01, -2.835], [2.005, 4.01, -2.835], [0.0, 0.0, -1.418], [0.0, 4.01, -1.418], [-4.01, 4.01, -1.418], [0.0, 2.005, 0.0], [0.0, 6.015, 0.0], [-4.01, 6.015, 0.0], [-2.005, 6.015, 1.418], [2.005, 2.005, 1.418], [-2.005, 2.005, 1.418], [-6.015, 4.01, 2.835], [2.005, 4.01, 2.835], [-2.005, 4.01, 2.835], [0.0, 4.01, 4.253], [-4.01, 4.01, 4.253], [0.0, 0.0, 4.253], [0.014, 6.007, 5.688], [-3.994, 6.019, 5.648], [-0.015, 2.005, 5.712], [-2.013, 5.932, 7.068], [2.053, 2.091, 7.064], [-2.027, 1.99, 7.18], [-6.053, 4.011, 8.332], [-1.96, 3.987, 8.63], [1.834, 3.996, 8.641], [0.011, 0.806, 9.47], [-4.183, 3.84, 9.765], [-0.129, 3.171, 10.296], [-3.848, 6.103, 10.871], [2.448, 3.671, 11.395], [-2.254, 4.353, 11.476], [-4.268, 2.416, 11.95], [0.641, 1.313, 12.105], [0.171, 3.906, 12.988], [-4.824, 4.944, 13.075], [-2.794, 6.872, 13.094], [-1.827, 1.936, 13.113], [2.677, 3.443, 14.395], [-2.303, 4.421, 14.417], [-4.321, 2.43, 14.586], [0.7, 1.419, 14.637], [-4.808, 4.934, 15.875], [0.191, 3.936, 15.879], [-2.808, 6.919, 15.883], [-1.817, 1.93, 15.887], [2.696, 3.43, 17.245], [-4.319, 2.428, 17.289], [0.697, 1.422, 17.298], [-2.309, 4.429, 17.253], [-2.822, 6.933, 18.646], [-1.809, 1.917, 18.649], [-4.817, 4.937, 18.646], [0.199, 3.926, 18.647], [2.7, 3.422, 20.042], [-4.324, 2.432, 20.021], [0.696, 1.417, 20.02], [-2.316, 4.431, 20.013]]}, "structure_relaxed_in_r2scan": {"lattice_angstrom": [[4.01, 4.01, 0.0], [-8.019, 4.01, 0.0], [-3.066, -0.934, 37.387]], "species": ["Ti", "Ti", "Ti", "Ti", "Al", "Al", "Al", "Al", "Ti", "Ti", "Ti", "Ti", "Ga", "As", "As", "Ti", "As", "Ga", "Ga", "Ga", "As", "As", "As", "Ga", "Ga", "Ga", "As", "As", "As", "Ga", "Ga", "Ga", "As", "As", "As", "Ga", "Ga", "Ga", "As", "As", "As", "Ga", "Ga", "Ga", "As", "As", "As", "Ga", "Ga", "Ga", "As", "As", "As", "Ga", "Ga", "Ga", "As", "As", "As", "Ga", "Ga", "Ga", "As", "Ti", "Ti", "As", "As", "Ti", "Ti", "Ti", "Ti", "Al", "Al", "Al", "Al", "Ti", "Ti", "Ti", "Ti", "Al", "Al", "Al", "Al", "Ti", "Ti", "Ti", "Ti", "Al", "Al", "Al", "Al"], "cartesian_positions_angstrom": [[-0.738, 0.829, -15.994], [1.264, 2.844, -15.982], [-1.76, 5.882, -15.98], [-3.774, 3.858, -15.979], [0.758, 5.345, -14.707], [-1.249, 3.363, -14.689], [-4.268, 6.353, -14.672], [-6.281, 4.348, -14.495], [-0.741, 0.808, -13.203], [1.178, 2.857, -13.196], [-3.813, 3.863, -13.188], [-1.767, 5.903, -13.08], [-1.327, 3.545, -12.147], [0.801, 5.462, -12.051], [-4.352, 6.277, -12.019], [-6.195, 4.229, -11.568], [0.013, 1.902, -10.94], [-1.864, 5.777, -10.398], [-2.155, 1.909, -9.774], [-5.795, 6.084, -9.747], [-6.003, 3.845, -8.622], [-2.069, 4.056, -8.573], [1.999, 3.983, -8.34], [-4.052, 4.026, -7.128], [-7.934, 4.006, -7.079], [-0.09, 3.984, -7.06], [-4.014, 6.005, -5.67], [-0.004, 1.99, -5.659], [-4.013, 2.016, -5.69], [-2.005, 2.005, -4.253], [-2.005, 6.015, -4.253], [-6.015, 6.015, -4.253], [-2.005, 4.01, -2.835], [-6.015, 4.01, -2.835], [2.005, 4.01, -2.835], [0.0, 0.0, -1.418], [0.0, 4.01, -1.418], [-4.01, 4.01, -1.418], [0.0, 2.005, 0.0], [0.0, 6.015, 0.0], [-4.01, 6.015, 0.0], [-2.005, 6.015, 1.418], [2.005, 2.005, 1.418], [-2.005, 2.005, 1.418], [-6.015, 4.01, 2.835], [2.005, 4.01, 2.835], [-2.005, 4.01, 2.835], [0.0, 4.01, 4.253], [-4.01, 4.01, 4.253], [0.0, 0.0, 4.253], [0.021, 6.011, 5.681], [-3.997, 6.021, 5.631], [-0.012, 2.011, 5.689], [-2.017, 5.928, 7.055], [2.052, 2.101, 7.057], [-2.011, 2.004, 7.178], [-6.046, 4.004, 8.31], [-1.944, 4.008, 8.618], [1.829, 4.011, 8.612], [0.023, 0.756, 9.468], [-4.182, 3.875, 9.758], [-0.142, 3.099, 10.294], [-3.857, 6.11, 10.896], [2.424, 3.713, 11.373], [-2.236, 4.319, 11.452], [-4.261, 2.378, 11.96], [0.649, 1.283, 12.147], [0.19, 3.862, 13.004], [-4.84, 4.935, 13.101], [-2.818, 6.886, 13.13], [-1.814, 1.921, 13.138], [2.668, 3.432, 14.406], [-2.3, 4.415, 14.397], [-4.327, 2.413, 14.582], [0.702, 1.406, 14.65], [-4.8, 4.914, 15.883], [0.19, 3.93, 15.882], [-2.792, 6.909, 15.895], [-1.829, 1.934, 15.902], [2.696, 3.423, 17.242], [-4.317, 2.419, 17.292], [0.695, 1.42, 17.301], [-2.306, 4.423, 17.242], [-2.817, 6.931, 18.641], [-1.807, 1.913, 18.653], [-4.817, 4.933, 18.641], [0.2, 3.922, 18.645], [2.699, 3.419, 20.04], [-4.32, 2.43, 20.015], [0.701, 1.414, 20.013], [-2.314, 4.425, 19.998]]}}], "notes_on_the_results": {"notes": ["in cells 1, 2 and 4 the two interfaces together are rich in the semiconductor's anions, as the search could choose among a face's endings and add atoms; a real contact with fewer to draw on could have another barrier", "at electron barriers under 0.23 eV the Fermi level is inside r²SCAN's own conduction band, whose electrons may hold the barrier up", "in 2 of its 4 cells the two crystals have mixed, so the interface isn't abrupt: the barrier there is that of the mixed layer found, and not of the contact's own crystal and face, and the interface energy includes the heat of that reaction, as far as this thin cell and short search let it go", "the search could add or remove atoms at the chemical potentials given, as if from a reservoir, and the interface energy includes what that gained; had the two crystals been their only source, with pure elements left over, the same cells would give 1.18 J/m², or less if those elements reacted in turn", "the calculated gap is 0.2 to 0.4 eV narrower than the measured one"]}, "run_times": ["structure search with the learned potential PET-MAD, 6 runs (91 to 152 atoms): 420 to 842 s each on 16 vCPUs (AMD EPYC, Intel Xeon).", "r²SCAN relaxation in our DFT code, 4 runs (91 to 152 atoms): 106 to 166 s each on 16 vCPUs (AMD EPYC).", "r²SCAN single point in our DFT code (125 atoms): 730 s on 16 vCPUs (AMD EPYC).", "r²SCAN single point in our DFT code, 2 runs (91 to 126 atoms): 120 to 220 s each on 16 vCPUs (AMD EPYC).", "r²SCAN single point in our DFT code (152 atoms): 292 s on 60 vCPUs (Intel Xeon)."]}